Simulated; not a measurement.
{"formula": "Sr2Nb2O7", "space_group": "Cmcm", "property": "vacancy", "of": {"defect": "O vacancy", "charge": 0}, "method": {"name": "r²SCAN supercell, relaxed in a fixed cell", "program": "dft", "known_error": "In 25 pure metals the vacancy's energy was 0.3 eV from the measured one on average and up to 1.1 eV off, and O's in twelve oxides 0.8 eV and up to 1.9; no alloy or metallic compound was checked, and of magnetic compounds only two oxides, whose O vacancies were 0.3 and 0.9 eV too high."}, "notes": ["Only the neutral defect was calculated, though in a crystal with a gap a charged one may cost less.", "An element's sites are numbered in the order in which the structure lists them.", "The remaining notes are on the crystal's structure and ground state.", "The gap in r²SCAN is typically 20 to 30% too narrow, by our tests."], "values": {"formation_energy_with_its_atom_put_in_its_element_eV": null, "element_as": null, "change_of_net_moment_muB": null}, "structure": {"cell": {"a": 3.968, "b": 27.192, "c": 5.706}, "sites": [["Sr", "4c", 0, 0.2881, 0.25], ["Sr", "4c", 0, 0.5528, 0.25], ["Nb", "4c", 0, 0.1608, 0.25], ["Nb", "4c", 0, 0.9444, 0.25], ["O", "4a", 0, 0, 0], ["O", "4c", 0, 0.4528, 0.25], ["O", "4c", 0, 0.6504, 0.25], ["O", "8f", 0, 0.0997, 0.0071], ["O", "8f", 0, 0.2072, 0.0117]], "relaxed_in": "r²SCAN", "starting_structure": "a guess, made by putting other elements into another crystal's structure, and relaxing or resizing it with learned potentials"}, "ground_state": {"method": "r²SCAN", "program": "dft", "energy_above_hull_meV_per_atom": 6, "magnetic_order": "none"}, "notes_on_the_results": {"notes": ["Its energy isn't settled. The crystal itself has a lower form, into which the defect lets it relax. With the atom put back, the supercell of 132 atoms relaxes to 3 meV per atom under the crystal, or 0.46 eV in all. There O has moved furthest, by 0.36 Å, and to within 0.1 Å the space group is Cmc2_1. In a supercell of 132 atoms that repeats every 11.4 Å, the calculation gave 5.73 eV for the vacancy on O4, against O₂ molecules. That is after 0.13 eV was taken off, by an estimate, for electrons or holes that crowd the bands. The vacancy is set against the supercell relaxed without it, which lies 0.46 eV under the undistorted crystal. The cell's net moment changed by 0.41 μB. A lone vacancy's energy in this crystal may be very different, so nothing here counts as a value. A learned potential (PET-OMat) finds the crystal itself ready to distort, as DFT does, so DFT started from the undistorted crystal. Other minima weren't looked for, and one may be lower.", "The remaining notes are on the crystal's structure and ground state.", "The crystal lies 6 meV per atom above another structure of this formula, in space group Pna2_1."]}, "run_times": {"this_property": ["The learned potential PET-OMat, relaxations of a supercell with a vacancy (131 atoms, 5 defect positions): 4.1 min on 16 vCPUs (AMD EPYC).", "r²SCAN relaxation in a fixed cell, 10 runs (6 k-points): from 52 s (131 atoms, spin-polarised, 6 steps) to 3.5 min (131 atoms, spin-polarised, 8 steps) on 16 vCPUs (AMD EPYC), summing to 20 min.", "r²SCAN single point, 13 runs: from 55 s (131 atoms, 6 k-points, spin-polarised) to 4.2 min (131 atoms, 15 k-points, spin-polarised) on 16 vCPUs (AMD EPYC), summing to 23 min.", "r²SCAN single point, 2 runs (22 atoms): 16 s (90 k-points) and 22 s (36 k-points) on 4 vCPUs (AMD EPYC).", "Together these used 12 vCPU-hours.", "Its runs, timed or not, include those on the perfect crystal, but not any shared ones behind its element's energy."]}}